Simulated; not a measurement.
{"formula": "BaY2ZnO5", "space_group": "Pnma", "property": "the electronic and static permittivities, Born charges and optical vibrations at Γ", "method": {"name": "the dielectric response, starting from the crystal as relaxed in revPBE", "program": "our DFT code", "run_in": "revPBE", "as_run": ["Our DFT code calculated the response to a field and the vibrations at Γ by perturbation theory in revPBE, for the relaxed crystal. The k-mesh may be coarse for the vibrations. It wasn't refined further, since a small error in their forces would change the static permittivity by under 4%."], "by_quantity": ["birefringence: revPBE, of the electrons alone, at long wavelengths; in size", "refractive index: revPBE, of the electrons alone, at long wavelengths"], "in_general": "Perturbation theory gives the electronic permittivity and, except in most magnets, the Born charges. Where it can't take the ground state's functional, another stands in. Harmonic vibrations give the ions' part. Against measurements, r²SCAN's electronic permittivity was typically 5% off (HSE06's 2%), at worst 31% high or 66% low, and the top frequency 3%. Across 120 crystals, r²SCAN's static permittivity was typically 4% off below 20, and 21% above. Our DFT code gives the electrons' response and force constants. A repeat uses VASP. Our own scripts take slopes where runs give only forces or Berry phases, impose symmetry and sum rules, find the modes, and apply Gonze and Lee's formulas."}, "notes": ["Our DFT code calculated the response to a field and the vibrations at Γ by perturbation theory in revPBE, for the relaxed crystal. The k-mesh may be coarse for the vibrations. It wasn't refined further, since a small error in their forces would change the static permittivity by under 4%."], "structure": {"cell": {"a": 12.492, "b": 5.785, "c": 7.2}, "sites": [["Ba", "4c", 0.1018, 0.25, 0.0774], ["Y", "4c", 0.2082, 0.25, 0.6173], ["Y", "4c", 0.4257, 0.25, 0.8987], ["Zn", "4c", 0.3507, 0.25, 0.3079], ["O", "4c", 0.4005, 0.25, 0.5734], ["O", "8d", 0.0666, 0.5015, 0.6618], ["O", "8d", 0.2244, 0.4993, 0.3565]], "relaxed_in": "revPBE", "starting_structure": "a measured one from the Crystallography Open Database"}, "values": {"electronic_permittivity": 4.5, "static_permittivity": 25.9, "refractive_index": 2.122, "birefringence": 0.023, "lowest_optical_vibration_at_Γ_in_cm⁻¹": 48, "highest_vibration_at_Γ_without_the_longitudinal_shift_in_cm⁻¹": 560, "highest_vibration_at_Γ_with_the_longitudinal_shift_in_cm⁻¹": 560}, "notes_on_the_results": {"notes": ["Electronic permittivity ε∞, with the ions held: 4.54 along a, 4.52 along b and 4.45 along c, with a mean of 4.50. Well below the gap and above the vibrations, the mean gives a refractive index of 2.122, and the birefringence is 0.023.", "Born charges in e, as means over directions, with their range over an element's sites: Ba +2.81, Y +3.68 to +3.84, Zn +2.10, O −2.51 to −2.45.", "Static permittivity, with the ions free and the cell held: 24.1 along a, 29.2 along b and 24.4 along c, with a mean of 25.9. Of the 21.4 that the ions add to the mean, 2.38 comes from the vibration at 79 cm⁻¹ (kinetic energy 59% O and 32% Ba), 2.29 from that at 183 cm⁻¹ (80% O and 18% Zn) and 2.00 from that at 84 cm⁻¹ (73% Ba). The lowest vibration that adds 0.1 or more is at 63 cm⁻¹ (81% Ba and 15% Y), and adds 0.38. The polar vibrations' mean frequency, weighted by what each adds and taken over inverse squares, is 125 cm⁻¹.", "Optical vibrations at Γ, without the longitudinal shift, run from 48 to 560 cm⁻¹, and number 105. The lowest one's kinetic energy is 34% O, 34% Y and 22% Ba, and the highest one's 99% O. With the field that a long polar wave brings, the highest frequency in any direction is 560 cm⁻¹."]}, "run_times": {"this_calculation": ["Our DFT code, revPBE DFPT Γ-point phonons, permittivity and Born charges with their ground state (36 atoms, 16 k-points, 16-point k-mesh for the density and further k-points of its own for the field's response): 4.2 min on 16 vCPUs (Intel Xeon)."]}}